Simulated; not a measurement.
{"formula": "TiZn3", "space_group": "P6_3/mmc", "property": "electric field gradients and quadrupole couplings", "method": {"name": "r²SCAN", "program": "dft", "known_error": "In our tests on 74 crystals, 83 quadrupole couplings of various elements lay typically 10% from the measured ones, and within 25% four times in five, though small ones can be far off."}, "notes": ["The gradients are for atoms at rest. Vzz is the tensor's principal value of largest size. A coupling is the size of eQVzz/h, for the isotope's tabulated quadrupole moment Q (Stone, IAEA, INDC(NDS)-0833, 2021)."], "caution": "Some of these results are doubtful; see the notes after them.", "structure": {"cell": {"a": 5.568, "c": 4.295}, "sites": [["Ti", "2c", "1/3", "2/3", 0.25], ["Zn", "6h", 0.8356, 0.6712, 0.25]], "relaxed_in": "r²SCAN", "starting_structure": "a calculated one from the Open Quantum Materials Database"}, "values": {"sites": {"Ti": {"Vzz_1e21_V_per_m2": 1.91, "asymmetry": 0.0, "isotope": "49Ti", "quadrupole_coupling_size_MHz": 11.4, "highest_NQR_line_MHz": 2.44}, "Zn": {"Vzz_1e21_V_per_m2": 4.1, "asymmetry": 0.52, "Vzz_axis": "at right angles to c", "isotope": "67Zn", "quadrupole_coupling_size_MHz": 12.1, "highest_NQR_line_MHz": 3.47}}}, "ground_state": {"method": "r²SCAN", "program": "dft", "energy_above_hull_meV_per_atom": 5, "magnetic_order": "none"}, "notes_on_the_results": {"notes": ["At Ti, a coarser mesh of k-points may change the gradient by up to a quarter, or by 0.04 × 10²¹ V/m² where it is small."]}, "run_times": {"this_property": ["r²SCAN single point with electric field gradients (8 atoms, 4,275 k-points): 12 s on 16 vCPUs (Intel Xeon).", "r²SCAN single point with electric field gradients (8 atoms, 2,160 k-points): 12 s on 4 vCPUs (AMD EPYC).", "Together these used 4.0 vCPU-minutes."]}}